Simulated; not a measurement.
{"what": "The passage of one Sn atom through monolayer 1H-MoS₂ with one S vacancy in the upper face.", "series": ["Metals through monolayer 1H-MoS₂ with one S vacancy in the upper face (the metal changes)", "Sn through openings in monolayer 1H-MoS₂ (the opening changes)", "Sn through sheets with one chalcogen vacancy in the upper face (the sheet changes)"], "method": "Plane-wave PAW DFT in our DFT code, with a smooth cutoff about 450 eV, Gaussian smearing of 0.01 eV, a dipole correction and a search for lower electronic states at each minimum and top. Structures, and every value that names no other method, are from r²SCAN+rVV10 on Γ alone, at its own lattice constant. The values of HSE06+rVV10, rev-vdW-DF2, RPBE are single points at those structures, and not their own minima or saddles. HSE06's rVV10 has our DFT code's own fitted damping. RPBE has no dispersion. Each value under energies includes the change that r²SCAN+rVV10 gave on a Γ-centred 3×3 k-mesh. The periodic cell is neutral, with one guest, and the sheet free-standing, with no substrate, metal film or field. Energies are static, with no zero-point or thermal terms, and with collinear spin and no spin–orbit coupling.", "search": "The learned potential PET-MAD-S 1.6 proposed the structures: it dropped the atom on up to ten spots of each face (or of one, where they're alike) and put it at 16 random places in the sheet, all within 2.4 Å of the defect's middle, and relaxed 13 ways through, of which 3 had their minima relaxed in DFT. The minima and tops given here were then relaxed in r²SCAN+rVV10, with every atom free and the cell fixed, the tops by a climbing elastic band. The atom was also dropped into the widest channel in r²SCAN+rVV10 itself. The path is the lowest over all those hops, which may be joined through copies by symmetry. Hops that looked far lower than the highest weren't climbed. No path was tried on which the atom stays behind in place of one of the sheet's, so a lower route may exist.", "lab_check": "The barriers are unchecked, as we found no measured one for a metal's passage through a known opening. Against related measurements, mostly on supported sheets or bulk crystals, r²SCAN+rVV10 missed two of our marks. Taking a top under the free atom's energy plus 0.3 eV as passable, it gave 4 of 5 reported outcomes (3 of them inferred with DFT's help), but not the only one that was blocked, Au at bilayer silica. For K on graphene it gave a binding 46% (0.46 eV) stronger, and a height just over 7% lower, than those on graphite, against marks of 25% and 7%. It met our marks on 6 bond lengths in graphene's holes (1.2% off on average; 4 are EXAFS fits of N-doped carbon powders) and on adatoms' sites and magnetism (5 of 6 right, but not Co's site).", "known_errors": "The search can miss a lower path or minimum. A second one, with other random starts and twice the effort, moved 5 of 58 random cases' barriers by over 0.1 eV: one down by 0.4 eV (53%), and four up by 8 to 14%. Another learned potential led DFT to a barrier over 0.1 eV lower in 2 of 27 (by 4 to 5%), and to such a deeper minimum in 1 of 28 (by 7% of its binding). Cells about twice as large moved 10 barriers by 0.05 eV on average (1.5% of their mean, but 45% of the smallest), and their binding energies by up to 7%, though the cases that depend most on the k-mesh weren't among them. In 4 cases VASP, on the same structures, differed by up to 0.02 eV in the barrier (at most 8%) and up to 0.13 eV in the binding energy (29% of that one).", "definitions": "A minimum counts if the guest has pulled none of the sheet's atoms from its place and lies within 3.2 Å of the defect's axis, or else only where no other was found. A landing is the lowest such one that an atom dropped from that side relaxed into, which can lie within the sheet, or at which the proposed paths stopped at over 2.1 Å from the middle on that side, if the way from there has the same top. A barrier is the path's top over that landing, so it leaves out the energy to get away again afterwards. The binding energy is the free atom's and the empty sheet's, less that of the deepest minimum that counts, which needn't lie on the path. A height is over the sheet's middle plane, as that lies about the atom. The solid metal is β-Sn.", "empty_sheet": {"cell": "Mo27S53", "unstrained_lattice_constant_A": 3.172, "faces_are_alike": false, "widest_straight_channel_radius_to_the_nuclei_A": 1.76, "cell_moment_muB": {"r²SCAN+rVV10": 0.0, "HSE06+rVV10": 0.0, "rev-vdW-DF2": 0.0, "RPBE": 0.0}, "highest_filled_and_lowest_empty_level_from_the_upper_vacuum_eV": {"r²SCAN+rVV10": [-6.08, -4.83], "HSE06+rVV10": [-6.37, -4.65]}, "about": "This is the lowest form that was found from starts near the plain cut. One whose atoms have hopped to other sites could be lower.", "largest_move_as_the_opening_relaxed_A": 0.1}, "free_atom_moment_muB": {"r²SCAN+rVV10": 2.0, "HSE06+rVV10": 2.0, "rev-vdW-DF2": 2.0, "RPBE": 2.0}, "outcome": "In r²SCAN+rVV10 the cell's moment is 2 μB at the upper landing and 0 at the top, so the barrier assumes that the spin changes freely on the way.", "energies": {"barrier_from_above_eV": {"r²SCAN+rVV10": 7.13, "HSE06+rVV10": 6.92, "rev-vdW-DF2": 7.15, "RPBE": 7.17}, "barrier_from_below_eV": {"r²SCAN+rVV10": 5.36, "HSE06+rVV10": 5.13, "rev-vdW-DF2": 5.3, "RPBE": 5.48}, "binding_energy_eV": {"r²SCAN+rVV10": 3.44, "HSE06+rVV10": 3.82, "rev-vdW-DF2": 3.33, "RPBE": 2.5}, "top_over_the_free_atom_eV": {"r²SCAN+rVV10": 3.68, "HSE06+rVV10": 3.1, "rev-vdW-DF2": 3.81, "RPBE": 4.67}, "deepest_minimum_over_the_solid_metal_eV": {"r²SCAN+rVV10": -0.05}, "top_over_the_solid_metal_eV": {"r²SCAN+rVV10": 7.08}, "deepest_minimum_over_an_adatom_on_the_perfect_sheet_eV": {"r²SCAN+rVV10": -2.25, "HSE06+rVV10": -2.67, "rev-vdW-DF2": -2.12, "RPBE": -1.87}, "top_over_an_adatom_on_the_perfect_sheet_eV": {"r²SCAN+rVV10": 4.87, "HSE06+rVV10": 4.25, "rev-vdW-DF2": 5.02, "RPBE": 5.31}}, "agreement": {"barrier_from_above": "The 4 functionals span 0.25 eV (4% of r²SCAN+rVV10's value), and agree on the sign.", "binding_energy": "The 4 functionals span 1.32 eV (38% of r²SCAN+rVV10's value), and agree on the sign.", "top_over_the_free_atom": "The 4 functionals span 1.57 eV (43% of r²SCAN+rVV10's value), and agree on the sign."}, "rates": {"about": "log₁₀ of the passages a second of an atom at the upper landing, by Arrhenius's law with an assumed, and not calculated, attempt frequency of 10¹³ per second. It leaves out getting away on the far side, and the atom's leaving by easier ways.", "at_100_C": {"r²SCAN+rVV10": -83.3, "HSE06+rVV10": -80.5, "rev-vdW-DF2": -83.6, "RPBE": -83.8, "spread_in_decades": 3.4}, "at_400_C": {"r²SCAN+rVV10": -40.4, "HSE06+rVV10": -38.8, "rev-vdW-DF2": -40.5, "RPBE": -40.7, "spread_in_decades": 1.9}}, "landing_from_above": {"height_A": 2.35, "nearest_neighbours_A": {"Mo": [2.99, 2.99, 2.99]}, "guest_hirshfeld_moment_muB": 0.24, "guest_bader_charge_e": 0.52, "largest_move_of_a_sheet_atom_A": 0.05, "cell_moment_muB": {"r²SCAN+rVV10": 2.0, "HSE06+rVV10": 2.0, "rev-vdW-DF2": 2.0, "RPBE": 2.0}, "highest_filled_and_lowest_empty_level_from_the_upper_vacuum_eV": {"r²SCAN+rVV10": [-5.66, -5.01], "HSE06+rVV10": [-5.99, -4.84]}}, "landing_from_below": {"height_A": -3.25, "nearest_neighbours_A": {"S": [2.57, 2.6, 2.6], "Mo": [3.2]}, "guest_hirshfeld_moment_muB": 0.0, "guest_bader_charge_e": 1.08, "largest_move_of_a_sheet_atom_A": 0.15, "cell_moment_muB": {"r²SCAN+rVV10": 2.0, "HSE06+rVV10": 2.0, "rev-vdW-DF2": 2.0, "RPBE": 2.0}, "highest_filled_and_lowest_empty_level_from_the_upper_vacuum_eV": {"r²SCAN+rVV10": [-5.22, -4.57], "HSE06+rVV10": [-5.69, -4.42]}}, "top_of_the_path": {"height_A": -0.72, "nearest_neighbours_A": {"S": [2.31], "Mo": [2.6, 2.62, 2.73]}, "guest_hirshfeld_moment_muB": 0.06, "guest_bader_charge_e": 0.6, "sheet_bonds_opened": ["Mo–S from 2.37 to 4.49 Å", "Mo–S from 2.37 to 3.79 Å"], "sheet_bonds_made": ["Mo–S from 4.06 to 2.64 Å", "Mo–S from 4.00 to 2.54 Å"], "largest_move_of_a_sheet_atom_A": 1.42, "cell_moment_muB": {"r²SCAN+rVV10": 0.0, "HSE06+rVV10": 0.0, "rev-vdW-DF2": 2.0, "RPBE": 2.0}, "highest_filled_and_lowest_empty_level_from_the_upper_vacuum_eV": {"r²SCAN+rVV10": [-5.64, -5.24], "HSE06+rVV10": [-5.9, -5.14]}, "energy_of_bending_the_sheet_alone_eV": 8.6}, "path": {"about": "From above to below, in r²SCAN+rVV10, without the finer mesh. Energies count from the landing from above, and the images' include the smearing's entropy.", "steps": [{"minimum_eV": 0.0, "height_A": 2.35, "nearest_neighbours_A": {"Mo": [2.99, 2.99, 2.99]}}, {"hop": "climbed", "top_eV": 7.1, "images_height_A": [2.35, 1.5, 1.14, 0.43, -0.15, -0.72, -1.61, -2.05, -2.22], "images_eV": [0.0, 1.79, 4.77, 5.18, 5.9, 7.1, 6.64, 4.31, 3.28], "images_cell_moment_muB": [2.0, 0.0, 0.0, 0.0, 0.0, 0.0, 0.0, 2.0, 2.0]}, {"minimum_eV": 3.28, "height_A": -2.22, "nearest_neighbours_A": {"S": [2.21], "Mo": [2.82, 2.82, 2.82]}}, {"hop": "not climbed, as it looked far lower than the highest"}, {"minimum_eV": 1.75, "height_A": -3.25, "nearest_neighbours_A": {"S": [2.57, 2.6, 2.6], "Mo": [3.2]}}], "crosses_this_far_from_the_axis_A": 0.9, "higher_paths_tops_eV": [7.25, 7.62]}, "structures": {"about": "Cartesian positions in Å, from r²SCAN+rVV10, of the guest and of 24 of the sheet's atoms about its way.", "cell": [[14.276, 8.242, 0.0], [-14.276, 8.242, 0.0], [0.0, 0.0, 17.0]], "empty": ["Mo 3.14 -1.81 -0.03", "Mo 1.53 0.89 -0.08", "S 3.08 0.00 1.52", "S 3.16 0.02 -1.60", "Mo 4.74 0.92 0.00", "Mo -1.53 0.89 -0.08", "S 0.00 0.00 -1.65", "Mo -3.16 3.65 0.00", "S -1.54 2.67 1.52", "S -1.60 2.73 -1.60", "Mo 0.00 3.63 -0.03", "S 1.54 2.66 1.52", "S 1.60 2.73 -1.60", "Mo 3.16 3.65 0.00", "Mo -3.14 -1.81 -0.03", "S -1.54 -2.66 1.52", "S -1.56 -2.75 -1.60", "Mo 1.58 -4.56 0.00", "Mo 0.00 -1.77 -0.08", "S 1.54 -2.66 1.52", "S 1.56 -2.75 -1.60", "Mo -4.74 0.92 0.00", "S -3.08 0.00 1.52", "S -3.16 0.02 -1.60"], "landing_from_above": ["Sn 0.00 0.00 2.30", "Mo 3.16 -1.83 -0.02", "Mo 1.58 0.91 -0.07", "S 3.12 0.00 1.54", "S 3.19 0.00 -1.59", "Mo 4.75 0.91 0.00", "Mo -1.58 0.91 -0.07", "S 0.00 0.00 -1.60", "Mo -3.17 3.66 0.00", "S -1.56 2.70 1.54", "S -1.59 2.76 -1.59", "Mo 0.00 3.65 -0.02", "S 1.56 2.70 1.54", "S 1.59 2.76 -1.59", "Mo 3.17 3.66 0.00", "Mo -3.16 -1.82 -0.02", "S -1.56 -2.70 1.54", "S -1.60 -2.76 -1.59", "Mo 1.58 -4.57 0.00", "Mo 0.00 -1.82 -0.07", "S 1.56 -2.70 1.54", "S 1.60 -2.76 -1.59", "Mo -4.75 0.91 0.00", "S -3.12 0.00 1.54", "S -3.19 0.00 -1.59"], "landing_from_below": ["Sn 1.57 0.91 -3.38", "Mo 3.15 -1.86 -0.05", "Mo 1.58 0.91 -0.18", "S 3.06 0.00 1.46", "S 3.27 -0.06 -1.66", "Mo 4.76 0.93 -0.03", "Mo -1.59 0.96 -0.13", "S -0.06 -0.04 -1.63", "Mo -3.17 3.67 0.00", "S -1.55 2.68 1.51", "S -1.64 2.80 -1.63", "Mo -0.04 3.66 -0.05", "S 1.53 2.65 1.46", "S 1.58 2.86 -1.66", "Mo 3.18 3.66 -0.03", "Mo -3.15 -1.82 -0.02", "S -1.52 -2.66 1.51", "S -1.61 -2.79 -1.60", "Mo 1.59 -4.58 0.00", "Mo 0.03 -1.86 -0.13", "S 1.55 -2.68 1.51", "S 1.61 -2.82 -1.63", "Mo -4.75 0.91 0.01", "S -3.07 0.01 1.51", "S -3.22 0.00 -1.60"], "top_of_the_path": ["Sn 0.50 0.64 -0.96", "Mo 3.23 -1.93 -0.11", "Mo 2.79 1.55 -0.08", "S 3.29 -0.12 1.50", "S 3.47 -0.12 -1.69", "Mo 5.08 0.65 0.00", "Mo -1.86 0.99 0.08", "S -0.02 -0.70 -2.77", "Mo -3.22 3.69 0.09", "S -1.62 2.76 1.64", "S -1.71 2.80 -1.53", "Mo -0.12 3.72 0.01", "S 1.54 2.82 1.54", "S 1.57 3.03 -1.65", "Mo 3.07 4.02 0.03", "Mo -3.21 -1.81 -0.06", "S -1.52 -2.63 1.39", "S -1.75 -2.89 -1.72", "Mo 1.58 -4.58 -0.04", "Mo -0.07 -1.97 -0.41", "S 1.48 -2.61 1.35", "S 1.69 -2.89 -1.72", "Mo -4.83 0.86 0.07", "S -3.25 -0.08 1.63", "S -3.26 0.04 -1.57"]}, "run_times": ["relaxation with r²SCAN+rVV10 in our DFT code (3 atoms): 6 s on 8 vCPUs (AMD EPYC).", "starting structures, relaxed by the learned potential PET-MAD-S 1.6 (80 atoms): 50 s on 4 vCPUs (AMD EPYC).", "r²SCAN+rVV10 relaxations in our DFT code, with searches for lower electronic states, 22 runs (80 to 81 atoms): 90 to 787 s each on 16 vCPUs (AMD EPYC).", "a search for resting places and paths, by the learned potential PET-MAD-S 1.6 (81 atoms): 1,292 s on 8 vCPUs (AMD EPYC).", "r²SCAN+rVV10 climbing elastic band in our DFT code, with a search for lower electronic states at its top, 3 runs (81 atoms): 3,127 to 8,223 s each on 16 vCPUs (AMD EPYC, Intel Xeon).", "single points in our DFT code, with searches for lower electronic states, by r²SCAN+rVV10, rev-vdW-DF2, RPBE, 5 runs (1 to 81 atoms): 136 to 783 s each on 16 vCPUs (AMD EPYC).", "HSE06+rVV10 single point in our DFT code, started from r²SCAN+rVV10's, with searches for lower electronic states, 5 runs (1 to 81 atoms): 23 to 71 s each on one H200.", "single points in our DFT code, with searches for lower electronic states, by r²SCAN+rVV10 (80 atoms): 592 s on 16 vCPUs (AMD EPYC).", "r²SCAN+rVV10 relaxation of the solid metal in our DFT code (2 atoms): 20 s on 8 vCPUs (AMD EPYC)."]}